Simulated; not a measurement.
{"fragment": "SiClN(CH3)2", "formula": "SiC2H6NCl", "face": "Mo₅Si₃(110)", "about": "Part of a network of reactions for the thermal atomic layer deposition of Mo5Si3 on itself. The slab was cut from the crystal at rev-vdW-DF2's lattice (a = 9.661, c = 4.905 Å), and is 6.8 Å thick, with its lowest 39% of atoms held and Si outermost. In rev-vdW-DF2 it had the lowest surface energy of 18 endings of 3 low-index faces that aren't polar, each in its smallest cell, at chemical potentials midway between those of the film's equilibria with its two neighbouring solids. In rev-vdW-DF2's tests of this slab with Cl, CO and an adatom, a finer k-mesh than the energies' moved an energy of adsorption by up to 0.01 eV (0.7%), a wider cell (where the site was the same) by 0.010 eV (0.5%), and more held layers by 0.11 eV (5.8%), where the percentages are of those energies' mean size.", "method": "Plane-wave PAW DFT. rev-vdW-DF2 made the structures and vibrations, from starts that learned potentials proposed, and r²SCAN+rVV10, optB88-vdW and RPBE are single points on those structures. optB88-vdW is close kin to rev-vdW-DF2, so their agreement shows little, and RPBE has no dispersion, so it binds large fragments too weakly. A star marks what is adsorbed. Each fragment is alone in its cell on a clean face, where a film that grows is crowded and rough. Energies are electronic, with no zero-point energy unless they say so. The slab is Mo30Si24, with its lowest 21 atoms held, in a cell of 1.01 nm² by 25 Å, with a dipole correction. Its k-mesh is 2×2 shifted for structures and 3×3 for energies, which are extrapolated from a Gaussian smearing of 0.2 eV. Each energy had a search for lower electronic states. rev-vdW-DF2's also tested for a magnet, and the other methods have spin only where it found one. Free molecules and solids were relaxed in rev-vdW-DF2 too, in cells and meshes of their own, and each method has one cutoff for them and the slab. Atoms count as bonded within 1.22 times the sum of their covalent radii plus 0.1 Å, and hollows of different stacking aren't told apart. Wavenumbers are with the slab held still, so by the reduced mass the stretch of a bond to one of its atoms is too low, by up to about half where that atom is much the lighter.", "search": "The learned potential PET-MAD relaxed 112 starts, which were made by docking it at random sites. It then tried 96 changes to the lowest. Another learned potential relaxed 144 more starts. DFT relaxed 5 of the proposed structures.", "known_errors": ["Against 9 binding energies of H, O and small molecules on Ru, Rh and Ir, derived from measurements, the mean absolute error was 0.33 eV (29% of the mean size) in rev-vdW-DF2, 0.49 (43%) in r²SCAN+rVV10, 0.33 (29%) in optB88-vdW and 0.29 (25%) in RPBE. In rev-vdW-DF2, all of them were too strong. RPBE's error is mostly that of NH₃ and two alkanes, which it binds too weakly or not at all. In rev-vdW-DF2, 7 differences between them of over 0.2 eV (0.61 on average) were 25% off, and 100% had the right sign. So rev-vdW-DF2 missed our pass mark (0.2 eV and 25%, with differences under 50% off and 85% right in sign). Trends between faces are barely tested. No measured case had a halogen, a precursor or a large ligand, or was on Mo or a compound.", "A random 75 early fragments were searched again, about three times as hard and from another seed. In rev-vdW-DF2 that found a state over 0.1 eV lower (3% of a mean formation energy) in 6 of them, by at most 0.8 eV. The larger ones among them had had about 50 to 65 starts on PET-MAD, where later ones have 112."], "first_starts_that_became_something_else_on_PET-MAD": {"SiN(CH3)2* + Cl*": 12, "N(CH3)2* + Cl* + Si*": 1}, "formation_energy_eV": {"reaction": "2 CH4(g) + NH3(g) + SiH4(g) + HCl(g) → SiClN(CH3)2* + 5 H2(g)", "rev-vdW-DF2": -0.59, "r²SCAN+rVV10": -0.38, "optB88-vdW": -0.66, "RPBE": 1.0, "range": "1.66 eV, 252% of their mean size (0.28 eV without RPBE)", "signs": "differ, but only by RPBE's"}, "in_rev-vdW-DF2": {"bonded": "Si to 2 Mo", "bonds_to_the_slab_Å": {"Si10–Mo(s)": [2.48, 2.62]}, "own_bonds_Å": {"C1–N5": 1.46, "N5–C6": 1.45, "N5–Si10": 1.73, "Si10–Cl11": 2.12}, "bader_charge_e": -0.1, "bader_charges_e": {"C1": 0.34, "N5": -1.42, "C6": 0.34, "Si10": 1.33, "Cl11": -0.76}, "work_function_eV": {"clean": 4.92, "with_it": 4.6}, "d_band_centre_of_the_bonded_atoms_when_clean_eV": -0.32, "largest_move_of_a_slab_atom_Å": 0.19, "wavenumbers_cm-1": "42 45 62 88 116 127 155 176 209 232 288 305 393 478 653 962 1043 1068 1113 1155 1251 1385 1410 1413 1432 1435 1456 2863 2867 2926 2940 2999 3044", "poses_and_their_eV_above_it_on_the_structures_mesh": [["Si to 2 Mo", 0.0], ["N to 1 Si; Si to 1 Mo and 2 Si", 0.02], ["Si to 2 Mo and 1 Si", 0.03], ["N to 1 Mo; Si to 2 Mo and 1 Si", 0.14]], "structure_Å": "C1 0.00 0.00 3.52; H2 -0.17 -1.07 3.26; H3 0.48 0.04 4.51; H4 -0.97 0.50 3.59; N5 0.85 0.64 2.52; C6 2.17 0.03 2.44; H7 2.80 0.58 1.73; H8 2.66 0.07 3.43; H9 2.12 -1.03 2.13; Si10 0.22 1.63 1.25; Cl11 -1.21 2.80 2.29; Mo(s) 1.28 2.47 -0.83; Mo(s) -0.62 0.43 -0.91"}, "run_times": ["a search for a fragment's poses with the learned potential PET-MAD (65 atoms): 469 s on 16 vCPUs (Intel Xeon).", "relaxations with a learned potential, and not DFT (65 atoms): 34 s on one shared H100.", "rev-vdW-DF2 relaxation of a slab, 6 runs (54 to 65 atoms): 20 to 209 s each on 16 vCPUs (AMD EPYC, Intel Xeon).", "rev-vdW-DF2 single point on a slab, with a search for lower electronic states, 4 runs (54 to 65 atoms): 17 to 282 s each on 16 vCPUs (AMD EPYC, Intel Xeon).", "r²SCAN+rVV10 single point on a slab, with a search for lower electronic states, 2 runs (54 to 65 atoms): 51 to 290 s each on 16 vCPUs (AMD EPYC, Intel Xeon).", "optB88-vdW single point on a slab, with a search for lower electronic states, 2 runs (54 to 65 atoms): 36 to 41 s each on 16 vCPUs (AMD EPYC, Intel Xeon).", "RPBE single point on a slab, with a search for lower electronic states, 2 runs (54 to 65 atoms): 25 to 41 s each on 16 vCPUs (AMD EPYC, Intel Xeon).", "rev-vdW-DF2 force constants of an adsorbate by finite differences in the DFT code, 2 runs (65 atoms): 407 to 444 s each on 16 vCPUs (AMD EPYC)."]}